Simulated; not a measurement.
{"formula": "Zr2CoNi", "space_group": "Amm2", "property": "relaxed structure and formation energy", "method": {"name": "r²SCAN", "program": "dft", "known_error": "On magnetic metals in our tests, it missed measured formation enthalpies by 0.08 eV per atom and volumes by 2% on average. Its competing phases and elements may have used any of our builds. Put on one zero, their energies agreed within 0.13 meV per atom in nine of ten, but about one magnetic run in fifty ended in another state."}, "notes": ["A learned potential took the relaxation's first steps, and DFT finished it. No distortion of lower symmetry was looked for, except any that an order of spins or orbitals brings, so the crystal may be unstable against one.", "The hull is built from a list of measured and predicted phases of these elements, in the same method. Most of those were relaxed by a learned potential and then loosely by DFT, which in a few left the potential's cell as it was.", "In our tests the cohesive energies of 22 transition metals missed by 0.4 eV per atom on average, and a compound carries its elements' errors in proportion.", "The states at the Fermi level are averaged over about 0.1 eV.", "A label such as Zr1 counts that element's sites, in the structure's order.", "The formation energy is relative to ω-Zr (lower in r²SCAN than its usual form), ferromagnetic fcc Co (lower in r²SCAN than its usual form) and ferromagnetic fcc Ni.", "Our list of phases has no other structure of this formula, so none was compared.", "The relaxed crystal is itself among the listed phases, one from the Materials Project.", "r²SCAN puts the magnetic metals Cr, Fe and Co too low in energy beside many of their compounds, so one that has been made can seem unstable, most of all where that element is among its competing phases. In our tests, the formation energies of CoSb, Co₂P, Zr₂Co, HfCo₂, FeGe, FeSi and Cr₃Si lay about 0.1 to 0.2 eV per atom above measured ones, but those of Pt's alloys with Cr or Fe (CrPt₃, FePt, FePt₃ and Fe₃Pt) lay about as far below.", "r²SCAN can give a metal moments that are too large, or that the real one lacks, and can choose the wrong order."], "structure": {"cell": {"a": 4.122, "b": 3.226, "c": 9.861}, "sites": [["Zr", "2a", 0, 0, 0], ["Zr", "2b", 0.5, 0, 0.2784], ["Co", "2a", 0, 0, 0.7252], ["Ni", "2b", 0.5, 0, 0.5559]], "relaxed_in": "r²SCAN", "before_relaxation": {"source": "a calculated one from the Materials Project", "space_group": "Amm2", "cell": {"a": 4.067, "b": 3.248, "c": 9.835}, "sites": [["Zr", "2a", 0, 0, 0], ["Zr", "2b", 0.5, 0, 0.2785], ["Co", "2a", 0, 0, 0.7267], ["Ni", "2b", 0.5, 0, 0.5575]]}}, "values": {"formation_energy_eV_per_atom": -0.34, "energy_above_hull_meV_per_atom": 47, "cohesive_energy_eV_per_atom": 5.53, "band_gap_eV": 0.0, "states_at_fermi_level_per_eV_per_atom": 0.8, "unenhanced_sommerfeld_coefficient_mJ_per_K2_per_mol_of_atoms": 1.88, "density_g_per_cm3": 7.6, "volume_Å3_per_atom": 16.39, "magnetic_order": "antiferromagnetic", "kind_of_order_is_decided_in_this_method": true, "net_moment_μB_per_formula_unit": 0.0, "dimensions_of_bonding": 3, "is_polar": true, "nearest_neighbours_Å": {"Co–Ni": 2.65, "Zr–Co": 2.67, "Zr–Ni": 2.67}, "neighbours": {"Zr1": "4 Ni at 2.67 Å, 3 Co (1 at 2.71 and 2 at 2.75 Å) and 8 Zr (2 at 3.23, 4 at 3.41 and 2 at 3.43 Å)", "Zr2": "4 Co at 2.67 Å, 3 Ni (2 at 2.72 and 1 at 2.74 Å) and 8 Zr (2 at 3.23, 4 at 3.41 and 2 at 3.43 Å)", "Co": "2 Ni at 2.65 Å and 7 Zr (4 at 2.67, 1 at 2.71 and 2 at 2.75 Å)", "Ni": "2 Co at 2.65 Å and 7 Zr (4 at 2.67, 2 at 2.72 and 1 at 2.74 Å)"}, "shortest_distances_of_other_pairs_Å": {"Co–Co": 3.23, "Ni–Ni": 3.23}, "lowest_mixture_of_other_formulas": [{"formula": "ZrCo", "space_group": "Pm-3m", "share_of_atoms": 0.5, "formation_energy_eV_per_atom": -0.318, "structure_is_from": "the Materials Project"}, {"formula": "ZrNi", "space_group": "Cmcm", "share_of_atoms": 0.5, "formation_energy_eV_per_atom": -0.456, "structure_is_from": "the Materials Project"}], "energy_above_that_mixture_meV_per_atom": 47}, "run_times": {"relaxation_and_ground_state": ["The learned potential PET-OMat, first guess at the structure, which DFT may not use (4 atoms): 10 s on 4 vCPUs (Intel Xeon).", "r²SCAN single point, 11 runs: from 8 s (4 atoms, 144 k-points, spin-polarised) to 3.1 min (8 atoms, 1,728 k-points, spin-polarised) on 4 vCPUs, summing to 7.5 min.", "r²SCAN single point (16 atoms, 120 k-points, spin-polarised, light settings): 24 s on 16 vCPUs (AMD EPYC).", "r²SCAN single point (16 atoms, 864 k-points, spin-polarised): 7 s on one H100 GPU.", "r²SCAN relaxation, 2 runs (4 atoms, spin-polarised, 6 steps): 52 s (576 k-points) and 3.5 min (3,456 k-points) on 4 vCPUs (Intel Xeon).", "r²SCAN relaxation, 3 runs (spin-polarised): from 42 s (4 atoms, 3,300 k-points, 6 steps) to 3.5 min (16 atoms, 864 k-points, 6 steps) on 16 vCPUs (AMD EPYC), summing to 5.2 min.", "r²SCAN single point, 3 runs (spin-polarised, light settings): from 28 s (8 atoms, 270 k-points) to 2.6 min (16 atoms, 144 k-points) on 16 vCPUs, summing to 4.0 min.", "r²SCAN single point (8 atoms, 240 k-points, spin-polarised, light settings): 3.5 min on 4 vCPUs (AMD EPYC 7R43).", "r²SCAN single point with band energies (16 atoms, 864 k-points, bands at 146 k-points, spin-polarised): 2.9 min on 16 vCPUs (Intel Xeon).", "Together these used 4.3 vCPU-hours and 7 s of an H100."]}}